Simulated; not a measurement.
{"material": "Pm-3m YAg(111) on P6₂22 TaGe₂(0001)", "family": "joints between two conductors", "design": {"substrate": "TaGe2", "film": "YAg", "fit": 1}, "method": "One abrupt interface between two stoichiometric slabs in vacuum, at 0 K, with the film strained to the substrate. Indices are on the axes of each space group's standard setting. Each crystal was relaxed beforehand in r²SCAN+rVV10 in VASP. The learned potential PET-MAD ranked its faces and endings, and with D3 chose the arrangement, and but for magnetic metals and some other magnets set the film's thinning and inner displacements and each slab's far face, which DFT holds as they are. r²SCAN+rVV10 in our DFT code (PAW, 480 eV, dipole correction) relaxed up to 6 Å on each side of the interface, and the same atoms of each slab alone, for up to three pairs of endings. The values are those of the pair with the highest work of separation less the cost of its two cuts, which is the potential's less what the bare slabs gain in DFT.", "check_against_measurements": {"summary": "The works were compared with published values for 30 pairs. The 6 pairs of solid elements, whose values rest on estimated surface energies, were 0.27 J/m² off (root mean square), but the 24 of a metal on a carbide, nitride or boride, mostly measured as liquid drops and then raised by 28% (the median by which the solid metals' calculated surface energies exceed their liquids' measured surface tensions), were 1.3 J/m² too high on average, and their differences hardly beat predicting none (1.15 against 1.26 J/m²). The work functions of 41 faces, nearly all of elements, were 0.31 eV off, and 0.11 eV too low on average. Works between other compounds, and the distance, are unchecked. About a fifth of the library was added after this comparison: most of its magnets, ordered alloys and semimetals, every crystal of over 24 atoms, and those with Pr, Nd or a noble gas.", "properties": {"work of separation": {"bar": "missed, with an error in a change of 1.18 J/m², against a bar of 0.45 and 1.44 for predicting no change", "least_change_taken_as_resolved": "1.45 J/m²"}, "contact potential": {"bar": "missed, with an error in a change of 0.41 eV, against a bar of 0.30 and 0.82 for predicting no change", "least_change_taken_as_resolved": "0.45 eV"}}}, "warnings": ["Nothing tests how far the two crystals would react in time, or whether this interface could be grown. Other faces, endings or oxygen contents can give very different values."], "substrate": {"formula": "TaGe2", "space_group": "P6_222", "lattice_lengths_A": [4.948, 4.948, 6.731], "face": "(0001)", "cells_in_the_ending": 1, "outer_planes_before_relaxing": "TaGe₂, TaGe₂ at 2.2 Å", "on_the_relaxed_bare_face": "each element's outermost atom lies at a depth of 0.0 Å for Ge and 0.4 Å for Ta", "bare_work_function_eV": 4.52}, "film": {"formula": "YAg", "space_group": "Pm-3m", "lattice_lengths_A": [3.61, 3.61, 3.61], "face": "(111)", "cells_in_the_ending": 1, "outer_planes_before_relaxing": "Ag, Y at 1.0 Å, Ag at 2.1 Å", "on_the_relaxed_bare_face": "each element's outermost atom lies at a depth of 0.0 Å for Ag and 0.6 Å for Y", "note": "The lattice lengths are the unstrained crystal's, and the bare levels the strained film's.", "bare_work_function_eV": 3.54}, "fit": "1 cell of YAg(111) on 1 of TaGe₂(0001), with [1-10] along [11-20], in 21.2 Å² and 30 atoms; the film is strained by −3.1% and −3.1% in the plane and +2.9% along its normal", "values": {"work_of_separation_J_per_m2": 2.57, "shortest_distance_across_A": 2.64, "contact_potential_eV": -0.97}, "standard_errors": {"work_of_separation_J_per_m2": 0.01, "contact_potential_eV": 0.49, "shortest_distance_across_A": 0.01}, "definitions": {"work_of_separation_J_per_m2": "The energy to part the interface into two relaxed slabs, with the film still strained.", "shortest_distance_across_A": "The shortest distance between an atom of the substrate and one of the film.", "contact_potential_eV": "The film's work function less the substrate's, on the bare faces that join.", "standard_errors": "Rough allowances for tied endings, a field in a slab, charge in r²SCAN's bands or a semimetal's gap on the k-mesh. They aren't statistical, and leave out the method's own error."}, "search": ["the learned potential PET-MAD, with D3's dispersion, relaxed 32 placings of 2 pairs of endings, and has a work of separation of 2.54 J/m² for this one", "TaGe₂ ends, before relaxing and in one cell of its face, in TaGe₂, TaGe₂ at 2.2 Å", "YAg ends, before relaxing and in one cell of its face, in Ag, Y at 1.0 Å, Ag at 2.1 Å"], "other_endings": ["in the same DFT with YAg ending in Y, Ag at 1.0 Å, Y at 2.1 Å, which ranks 0.01 J/m² behind: contact potential −1.96 eV and work of separation 2.55 J/m², with a bare work function of 2.56 eV for YAg and Y–Ge nearest across (its joined cell's furthest atom, of Ge, moved 0.90 Å)", "another pair of endings ties with the first, in this ranking or in the potential's alone, so its values could have come first"], "bonding": "shortest distance across 2.64 Å (Ag–Ge, the film's atom first); contacts within 1.17 times their covalent radii and 0.7 Å of both atoms' shortest: Ag–Ge 9.4 per nm² at 2.64–2.76 Å, Y–Ge 9.4 per nm² at 2.92–3.04 Å, Ag–Ta 4.7 per nm² at 2.95 Å, Y–Ta 4.7 per nm² at 3.37 Å", "structure": {"cell_A": [[4.948, 0.0, 0.0], [-2.474, 4.285, 0.0], [0.0, 0.0, 38.4]], "symbols": "Ta Ge Ge Ta Ge Ge Ta Ge Ge Ta Ge Ge Ta Ge Ge Ta Ge Ge Y Ag Y Ag Y Ag Y Ag Y Ag Y Ag", "substrate_atoms": 18, "positions_from_the_learned_potential_A": [[1.24, 2.14, 7.01], [-1.2, 3.58, 6.75], [3.68, 0.72, 6.76], [-1.24, 2.14, 9.09], [1.26, 3.62, 9.09], [1.22, 0.67, 9.09], [0.0, 4.29, 11.32], [2.47, 2.88, 11.32], [0.0, 1.4, 11.32], [1.24, 2.14, 13.55], [-1.24, 3.58, 13.56], [3.72, 0.69, 13.57], [-1.23, 2.15, 15.8], [1.3, 3.56, 15.82], [1.21, 0.72, 15.78], [-0.02, 4.27, 17.91], [2.54, 2.87, 18.15], [0.06, 1.45, 18.09], [-1.4, 3.99, 31.65], [1.07, 2.56, 30.51], [3.55, 1.13, 29.57], [-1.4, 3.99, 28.6], [1.08, 2.56, 27.41], [3.56, 1.13, 26.33], [-1.39, 3.99, 25.26], [1.07, 2.56, 24.2], [3.55, 1.13, 23.2], [-1.38, 3.98, 21.94], [1.07, 2.55, 20.72], [3.5, 1.15, 20.29]], "relaxed_positions_A": [[1.24, 2.14, 7.01], [-1.2, 3.58, 6.75], [3.68, 0.72, 6.76], [-1.24, 2.14, 9.09], [1.26, 3.62, 9.09], [1.22, 0.67, 9.09], [0.0, 4.29, 11.32], [2.47, 2.88, 11.32], [0.0, 1.4, 11.32], [1.24, 2.13, 13.55], [-1.25, 3.57, 13.57], [3.73, 0.67, 13.59], [-1.23, 2.12, 15.83], [1.3, 3.54, 15.84], [1.19, 0.69, 15.81], [-0.05, 4.24, 17.94], [2.53, 2.82, 18.19], [0.08, 1.43, 18.17], [-1.39, 4.09, 31.7], [1.08, 2.66, 30.57], [3.56, 1.23, 29.62], [-1.38, 4.09, 28.65], [1.1, 2.66, 27.46], [3.57, 1.23, 26.39], [-1.38, 4.09, 25.31], [1.09, 2.65, 24.29], [3.57, 1.25, 23.24], [-1.35, 4.1, 22.05], [1.09, 2.73, 20.73], [3.5, 1.34, 20.32]], "largest_force_eV_per_A": 0.03}, "run_times": ["structure search with the learned potential PET-MAD and D3 (30 atoms): 85 s on 16 vCPUs (AMD EPYC).", "r²SCAN+rVV10 relaxation of a slab in our DFT code, 5 runs (12 to 30 atoms): 17 to 161 s each on 16 vCPUs (Intel Xeon).", "r²SCAN+rVV10 single point of a slab in our DFT code, 5 runs (12 to 30 atoms): 26 to 71 s each on 16 vCPUs (Intel Xeon)."]}